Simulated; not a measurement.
{"formula": "Ga3AlO6", "space_group": "P-1", "property": "core-level shift in X-ray photoemission", "of": {"line": "Ga 2p", "reference": "gallium, in space group 64"}, "method": {"name": "r²SCAN without spin–orbit coupling, with a core electron taken out of one atom in a supercell of 80 atoms, and the valence electrons relaxed (ΔSCF). Our own script subtracts the reference crystal's result", "program": "VASP 6.6.1, with our DFT code and pydefect 0.10.1 for a charged supercell's images", "known_error": "In our tests on 16 lines of oxides with a gap, 11 shifts were 0.4 to 1.5 eV above the measured ones, by 1.1 on average, and the others, which were Ti's and those of the narrow-gap Bi₂O₂Se, were up to 0.8 below them."}, "notes": ["The hole leaves the supercell charged. The screening part includes a correction of +0.62 eV for its periodic images, with the electrons' permittivity of 3.5 to 3.6 that our DFT code gives in r²SCAN.", "Counted from the valence band's top, as the known error's measurements of such crystals are too, a shift tells as much of that top as of the atom's charge. Counted from the Fermi level, as most spectra are, the line would lie higher by up to that top's real distance from the conduction band. The top is r²SCAN's, whose error differs between kinds of state, so a small shift between two crystals with unlike tops may be the functional's.", "The sites of Ga are numbered as the structure lists them, and a value without a site is the mean over its atoms.", "A positive shift is a higher binding energy than the reference's. The initial-state part is from the level's depth in the ground state, and the screening part is positive where the hole is screened less well than in the reference. Satellites, vibrations and surfaces are left out.", "The level's depth is from the crystal's own cell, and the screening part from two runs of the supercell with the same settings, with the hole and without. There the hole's atom is a species of its own, and the others may have softer PAW files.", "The reference was calculated at its measured structure.", "The remaining notes are on the crystal's structure and ground state.", "The gap in r²SCAN is typically 20 to 30% too narrow, by our tests."], "structure": {"cell": {"a": 6.001, "b": 6.244, "c": 6.498, "alpha": 71.31, "beta": 62.51, "gamma": 76.06}, "sites": [["Ga", "2i", 0.0764, 0.3186, 0.1892], ["Ga", "2i", 0.1054, 0.1787, 0.7049], ["Ga", "2i", 0.401, 0.8149, 0.2957], ["Al", "2i", 0.4206, 0.6808, 0.8207], ["O", "2i", 0.0618, 0.6551, 0.0613], ["O", "2i", 0.1294, 0.9929, 0.248], ["O", "2i", 0.2335, 0.3286, 0.3884], ["O", "2i", 0.2851, 0.6709, 0.6145], ["O", "2i", 0.3706, 0.998, 0.7633], ["O", "2i", 0.4497, 0.352, 0.9365]], "relaxed_in": "r²SCAN", "starting_structure": "an ordered model of a disordered alloy, made by putting other elements into a structure from the Materials Project or the Crystallography Open Database and relaxing it with the learned potential PET-OMat"}, "values": {"binding_energy_from_the_valence_band_top_eV": 1115.54, "binding_energy_shift_eV": -0.86, "initial_state_part_eV": -3.13, "screening_part_eV": 2.27, "binding_energy_from_the_valence_band_top_by_site_eV": {"Ga1": 1115.49, "Ga2": 1115.55, "Ga3": 1115.57}, "binding_energy_shift_by_site_eV": {"Ga1": -0.91, "Ga2": -0.85, "Ga3": -0.83}, "initial_state_part_by_site_eV": {"Ga1": -3.21, "Ga2": -3.1, "Ga3": -3.1}, "screening_part_by_site_eV": {"Ga1": 2.3, "Ga2": 2.25, "Ga3": 2.27}, "counted_from": "the valence band's top", "reference_counted_from": "the Fermi level"}, "ground_state": {"method": "r²SCAN", "program": "our DFT code", "energy_above_hull_meV_per_atom": 3, "magnetic_order": "none"}, "run_times": {"this_property": ["Our DFT code, r²SCAN DFPT permittivity and Born charges with their ground state (20 atoms, 48 k-points, further k-points of its own for the field's response): 1.7 min on 4 vCPUs (Intel Xeon Platinum 8259CL).", "pydefect, image-charge correction: 2 s on 4 vCPUs (Intel Xeon).", "Its runs, timed or not, include those on its reference."]}}